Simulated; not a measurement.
{"formula": "ZnRuTaO6", "space_group": "P4_2nm", "property": "orbital make-up of the electronic states", "method": {"name": "r²SCAN, with Löwdin's projections of the states", "program": "our DFT code", "known_error": "In our tests on 61 crystals, our DFT code and VASP agreed within 0.05 eV on a centre and 1 point on a share nine times in ten, but another choice of orbitals often changes a share by 10 to 60% of itself, and typically moves a centre by 0.1 eV, or by 0.3 for an early metal's d and 0.7 for a metal's p."}, "notes": ["Our DFT code projects the states on free atoms' orbitals, made orthogonal by Löwdin's method, and our own script averages over energy, so counts and shares are approximate.", "A shell's centre is the mean energy of the middle 80% of its filled states, over all its element's atoms, and its marks are the means around their 10% and 90% points. Its count includes its share of the bonds, so a formally empty shell has one too.", "What a shell has below the lowest energy that is counted, as in the 2s bands of N, O and F, is left out, so its count can be short.", "In our tests against measurement (in arXiv:1505.05245 and arXiv:2007.11150), r²SCAN put the d states of Zn and Cd 1.6 to 3.2 eV too high.", "Energies are from the valence-band top, and states are counted down to −12 eV, or −17 for Zn 3d. A shell may have gaps between its marks, so its centre is a mean and needn't be a level. Weight in a distant band can pull a mark far out, and the centre too.", "The shares of the highest filled and the lowest empty state are means over any states that are degenerate with them. Those within 0.3 eV can differ, since a flatter band nearby can outweigh that state.", "The rest of the states lies in shells that aren't named, such as most elements' outer s, or in no orbital, as between the atoms. Most metals' empty p shells aren't projected on, so their neighbours' counts and shares take in part of that weight.", "These states are calculated without spin–orbit coupling, which would split Ta 5d.", "The remaining notes are on the crystal's structure and ground state.", "The magnetic orders were compared without spin–orbit coupling, which is strong on Ru, and can change which is lowest.", "r²SCAN can choose the wrong magnetic order, or give one to a crystal that really has none."], "caution": "The crystal's structure or ground state is in some doubt; see the notes after the results.", "values": {"filled_shells": {"Zn 3d": {"electrons_per_atom": 9.9, "centre_eV": -4.68, "lower_mark_eV": -5.9, "upper_mark_eV": -2.6}, "Ru 4d": {"electrons_per_atom": 5.5, "centre_eV": -4.23, "lower_mark_eV": -6.7, "upper_mark_eV": -0.4}, "Ta 5d": {"electrons_per_atom": 2.3, "centre_eV": -4.4, "lower_mark_eV": -6.6, "upper_mark_eV": -1.8}, "O 2p": {"electrons_per_atom": 4.9, "centre_eV": -3.26, "lower_mark_eV": -6.2, "upper_mark_eV": -0.9}}, "shares_within_0.3_eV_of_the_valence_band_top_percent": {"O 2p": 63, "Ru 4d": 31, "Zn 3d": 3, "Ta 5d": 2, "the rest": 2}, "shares_within_0.3_eV_of_the_conduction_band_bottom_percent": {"Ru 4d": 69, "O 2p": 23, "Ta 5d": 2, "Zn 3d": 1, "the rest": 6}, "shares_of_the_highest_filled_state_percent": {"O 2p": 65, "Ru 4d": 28, "Zn 3d": 4, "Ta 5d": 2, "the rest": 2}, "shares_of_the_lowest_empty_state_percent": {"Ru 4d": 73, "O 2p": 17, "Ta 5d": 2, "Zn 3d": 1, "the rest": 8}}, "structure": {"cell": {"a": 4.683, "c": 9.098}, "sites": [["Zn", "2a", 0, 0, 0], ["Ru", "2a", 0, 0, 0.3326], ["Ta", "2a", 0, 0, 0.6694], ["O", "4c", 0.189, 0.189, 0.4976], ["O", "4c", 0.2, 0.2, 0.1774], ["O", "4c", 0.2069, 0.2069, 0.8237]], "relaxed_in": "r²SCAN", "starting_structure": "a calculated one from the Alexandria database"}, "ground_state": {"method": "r²SCAN", "program": "our DFT code", "energy_above_hull_meV_per_atom": 33, "magnetic_order": "antiferromagnetic"}, "notes_on_the_results": {"notes": ["The remaining notes are on the crystal's structure and ground state.", "Without a U, the gap in r²SCAN of a compound with moments on an open d shell can be several times too narrow."]}, "run_times": {"this_property": ["Our DFT code, r²SCAN single point with density of states (36 atoms, 5×5×5 k-mesh, 9×9×9 k-mesh for the density of states, spin-polarised): 2.8 min on 16 vCPUs (AMD EPYC)."]}}